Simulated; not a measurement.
{"formula": "CuRhSnS4", "space_group": "Imma", "property": "lattice thermal conductivity", "of": {"temperature_K": 300}, "method": {"name": "the phonons' Boltzmann equation with three-phonon, four-phonon and isotope scattering, and wave-like tunnelling between branches, on forces from r²SCAN", "program": "The DFT code, phono3py 4.13 and FourPhonon 1.3, with our own scripts for the force constants", "known_error": "In our test of r²SCAN near 300 K on 44 crystals that are bonded in three dimensions, it lay typically 13% above single crystals' measured values and 50% above polycrystals', and one in ten was off by a factor of 2."}, "notes": ["The crystal is taken as perfectly ordered, and any mixing of its elements on one kind of site, as in a solid solution, would usually lower the conductivity, and greatly if their masses differ widely.", "The conductivity is a mean over directions, for the perfect lattice as it is at 0 K, whether or not that survives to this temperature.", "The force constants were fitted to the forces in 100 randomly displaced supercells, with Born charges found by perturbation theory with r²SCAN.", "The strongest bonds set the cubic forces' share, which says little of a loosely held atom.", "The carriers' medians are weighted by the heat that each mode carries, and that of the free path needn't be the product of the other two. These medians follow whichever modes still carry the heat, so more scattering can raise them.", "Branches are counted from the lowest at each wavevector.", "The phonons' mesh has 490 wavevectors, and a listed mode's share of the heat is that of all its equivalent wavevectors together. The modes nearest Γ also stand for the longer waves that the mesh misses, so their shares, and those of the lowest frequencies, depend on the mesh.", "Tunnelling between branches is in the conductivity, and is left out of the shares of the heat and of the medians.", "An element's sites are numbered in the order in which the structure lists them.", "Wavevectors q are in the reciprocal axes of the conventional cell.", "The values leave out spin–orbit coupling.", "The remaining notes are on the crystal's structure and ground state.", "r²SCAN puts Cu's and Ag's filled d levels too high, so such a compound's gap is typically 0.6 to 1.1 eV too narrow, and can close."], "structure": {"cell": {"a": 7.175, "b": 7.209, "c": 10.108}, "sites": [["Cu", "4e", 0, 0.25, 0.6304], ["Rh", "4c", 0.25, 0.25, 0.25], ["Sn", "4a", 0, 0, 0], ["S", "8h", 0, 0.0265, 0.2498], ["S", "8i", 0.2487, 0.25, 0.4864]], "relaxed_in": "r²SCAN", "starting_structure": "a calculated one from the Alexandria database"}, "values": {"conductivity_W_per_m_K": 7.5, "conductivity_by_axis_W_per_m_K": {"a": 7.9, "b": 7.3, "c": 7.3}, "isotopically_pure_conductivity_W_per_m_K": 7.6, "conductivity_in_100_nm_grains_W_per_m_K": 3.6, "conductivity_by_axis_within_one_100_nm_grain_W_per_m_K": {"a": 4.0, "b": 3.6, "c": 3.3}, "frequency_below_which_heat_is_carried_in_100_nm_grains_cm-1": {"50%": 61, "90%": 157}, "percent_of_heat_by_the_lowest_three_branches_in_100_nm_grains": 72, "lattice_thermal_diffusivity_mm2_per_s": 3.8, "isochoric_heat_capacity_MJ_per_m3_K": 1.98, "heat_carriers": {"median_free_path_nm": 100, "median_speed_km_per_s": 2.7, "median_lifetime_ps": 35, "percent_of_heat_capacity_that_carries_half_the_heat": 0.58}, "frequency_below_which_heat_is_carried_cm-1": {"50%": 45, "90%": 119}, "percent_of_heat_by_frequency_cm-1": {"0 to 20": 6, "20 to 40": 37, "40 to 60": 27, "60 to 80": 16, "80 to 100": 2, "100 to 120": 3, "120 to 140": 3, "140 to 160": 2, "over 160": 5}, "percent_of_heat_by_branch": {"1": 35, "2": 36, "3": 16, "4": 1, "5": 1, "6": 1, "7 to 42": 12}, "modes_that_carry_the_most_heat": [{"branch": 1, "at": "q = (0, 1/7, 0)", "equivalent_wavevectors": 2, "frequency_cm-1": 18, "speed_km_per_s": 2.7, "lifetime_ps": 300, "percent_of_heat": 3.5}, {"branch": 2, "at": "q = (1/7, 0, 1/5)", "equivalent_wavevectors": 4, "frequency_cm-1": 27, "speed_km_per_s": 2.8, "lifetime_ps": 140, "percent_of_heat": 3.2}, {"branch": 1, "at": "q = (1/7, 1/7, 1/5)", "equivalent_wavevectors": 8, "frequency_cm-1": 32, "speed_km_per_s": 2.8, "lifetime_ps": 74, "percent_of_heat": 3.0}, {"branch": 1, "at": "q = (0, 0, 1/5)", "equivalent_wavevectors": 2, "frequency_cm-1": 20, "speed_km_per_s": 3.0, "lifetime_ps": 190, "percent_of_heat": 2.8}, {"branch": 2, "at": "q = (0, 1/7, 0)", "equivalent_wavevectors": 2, "frequency_cm-1": 21, "speed_km_per_s": 3.1, "lifetime_ps": 170, "percent_of_heat": 2.7}, {"branch": 3, "at": "q = (1/7, 0, 0)", "equivalent_wavevectors": 2, "frequency_cm-1": 37, "speed_km_per_s": 5.4, "lifetime_ps": 56, "percent_of_heat": 2.7}, {"branch": 2, "at": "q = (1/7, 1/7, 1/5)", "equivalent_wavevectors": 8, "frequency_cm-1": 36, "speed_km_per_s": 3.0, "lifetime_ps": 52, "percent_of_heat": 2.4}, {"branch": 3, "at": "q = (0, 0, 1/5)", "equivalent_wavevectors": 2, "frequency_cm-1": 35, "speed_km_per_s": 5.2, "lifetime_ps": 53, "percent_of_heat": 2.4}], "heat_capacity_weighted_anharmonic_linewidth_percent_of_frequency": 1.3, "cubic_forces_at_classical_thermal_displacements_percent_of_harmonic": 15, "four_phonon_percent_of_heat_carrying_phonons_scattering": 9, "tunnelling_percent_of_conductivity": 2}, "ground_state": {"method": "r²SCAN", "program": "dft", "energy_above_hull_meV_per_atom": 0, "magnetic_order": "none"}, "notes_on_the_results": {"notes": ["The conductivity would be 12% higher without four-phonon scattering, and 1% lower in the relaxation-time approximation.", "Our own correction for the longest sound waves, which phono3py's mesh samples poorly, gives 17% of the conductivity.", "The grains' walls are taken to scatter every phonon. The conductivity in grains includes 0.17 W/(m K) of tunnelling, which was calculated again with the walls' scattering added to the modes' widths. The values by axis within one grain include tunnelling.", "By the fitted force constants, the lowest optical mode at Γ is 79 cm⁻¹, moving the atoms mostly along a, with 81% of its kinetic energy on Sn and 13% on S (12% on S2); and the lowest mode of the waves that double the cell, at q = (1/2, 0, 1/2), is 57 cm⁻¹, moving the atoms mostly along b, with 62% of its kinetic energy on Sn, 22% on S (17% on S2) and 11% on Cu. A mode can be low because its atoms are heavy, so these shares needn't show which atom is held most loosely.", "A separate calculation of its harmonic spectrum, by frozen waves, found no imaginary mode at its own wavevectors."]}, "run_times": {"this_property": ["Drawing of randomly displaced supercells: 2 s on 4 vCPUs (Intel Xeon).", "r²SCAN single point, 104 runs: from 9 s (42 atoms, 9 k-points) to 34 s (70 atoms, 16 k-points) on 16 vCPUs (AMD EPYC), summing to 30 min.", "r²SCAN DFPT permittivity and Born charges with their ground state (14 atoms, 108 k-points, further k-points of its own for the field's response): 49 s on 16 vCPUs (AMD EPYC).", "phono3py and FourPhonon, phonon Boltzmann transport with three-phonon scattering and randomly sampled four-phonon processes, after a fit of force constants to given forces (14 atoms, 490 three-phonon q-points): 3.8 min on 16 vCPUs (AMD EPYC).", "Together these used 9.2 vCPU-hours."]}}